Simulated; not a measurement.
{"formula": "SrCuF6", "space_group": "R-3m", "property": "band gap", "method": {"name": "HSE06, without phonons or spin–orbit coupling", "program": "The DFT code, with its own PAW data", "known_error": "In our tests on 44 magnetic insulators of 3d metals, HSE06 missed the measured gap, mostly an edge of absorption, by 0.7 eV on average, and was usually too wide."}, "notes": ["HSE06 can hold up moments and open a false gap in a compound of more than divalent copper that is really a metal.", "The remaining notes are on the crystal's structure and ground state.", "Without a U, r²SCAN can turn an insulating oxide or halide with moments into a metal.", "r²SCAN can give a metal moments that are too large, or that the real one lacks, and can choose the wrong order."], "caution": "The crystal's structure or ground state is in some doubt; see the notes after the results.", "structure": {"cell": {"a": 7.161, "c": 6.619}, "sites": [["Sr", "3a", 0, 0, 0], ["Cu", "3b", 0, 0, 0.5], ["F", "18h", 0.1162, 0.8838, 0.6681]], "relaxed_in": "r²SCAN", "starting_structure": "a calculated one from the Alexandria database"}, "values": {"band_gap_eV": 0.63, "gap_type": null, "least_direct_gap_eV": null, "sizes_of_the_largest_moments_within_atomic_spheres_μB": {"Cu": 0.65}}, "ground_state": {"method": "r²SCAN", "program": "dft", "energy_above_hull_meV_per_atom": 0, "band_gap_eV": 0.0, "magnetic_order": "ferromagnetic", "kind_of_order_is_decided_in_this_method": false}, "notes_on_the_results": {"notes": ["By itself the majority spin has a gap of 0.63 eV, and the minority spin one of 2.86.", "The band edges were sought over the whole zone, but the least direct gap wasn't.", "HSE06's state is the lowest that the DFT code found in a search among other orbitals, spin states and valences, in the ground state's cell and magnetic order.", "It lies 16 meV per atom below the state that HSE06 reaches without a search, which has no gap.", "Its orbitals appear to be complex ones, which carry currents even without spin–orbit coupling, since the DFT code gave up the symmetry between k and −k for them.", "Exact exchange can favour those in a structure that is held symmetric, whereas a distortion might favour real orbitals, with another gap.", "The search can miss a lower state, and doesn't try orders of the charges or orbitals that need a larger cell.", "The gap is from a k-mesh of 160 points, and changes by under 1% on one of 468.", "The structure was relaxed as a metal's, since r²SCAN leaves it no gap.", "The remaining notes are on the crystal's structure and ground state.", "The magnetic order is undecided, since the lowest states are too close to rank with confidence.", "The Cu ions lie on a symmetry axis and, by a rough count from the net moment, may have their d level partly filled. Uniform strains that split it led to no clearly lower state, but no run started from a Jahn–Teller distortion that alternates from ion to ion. So r²SCAN could have missed a gap that needs such a distortion, or an order of the orbitals or charges."]}, "run_times": {"this_property": ["HSE06 single point (8 atoms, 160 k-points, spin-polarised): 62 s on 16 vCPUs (Intel Xeon).", "HSE06 search for a lower state of the electrons (8 atoms, 160 k-points, spin-polarised): 21 min on 16 vCPUs (Intel Xeon).", "HSE06 single point with a search for the band edges (8 atoms, 160 k-points, spin-polarised): 6.2 min on 16 vCPUs (Intel Xeon).", "HSE06 single point with a search for the band edges, on a denser k-mesh (8 atoms, 468 k-points, spin-polarised): 11 min on 16 vCPUs (Intel Xeon).", "Together these used 10 vCPU-hours."]}}